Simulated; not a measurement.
{"formula": "BaAg2Te2", "space_group": "P-1", "property": "refractive index and optical absorption", "method": {"name": "r²SCAN+rVV10 by independent particles, moved to HSE06's gap, without excitons, local fields, phonons or spin–orbit coupling", "program": "dft", "known_error": "In our tests on 54 crystals with direct gaps over 1.2 eV, it missed the refractive index measured below the gap by 3% on average, while Abbe numbers were about a quarter too high, and absorption near the edge was often only half the measured."}, "notes": ["If p, d or f levels of Te form a band edge, spin–orbit coupling mixes them, which can shrink the spread between polarisations.", "The onsets share the error of HSE06's gap. In our tests on 80 compounds of Cu or Ag, HSE06 missed the measured gap by 0.35 eV on average, and was usually too narrow.", "The remaining notes are on the crystal's structure and ground state.", "r²SCAN+rVV10 puts Cu's and Ag's filled d levels too high, so such a compound's gap is typically 0.6 to 1.1 eV too narrow, and can close.", "With spin–orbit coupling a gap in r²SCAN+rVV10 is usually too narrow, so it needn't be nearer the real one than the gap without."], "caution": "Some of these results are doubtful; see the notes after them.", "structure": {"cell": {"a": 4.771, "b": 7.091, "c": 9.355, "alpha": 83.93, "beta": 77.74, "gamma": 81.77}, "sites": [["Ag", "2i", 0.0798, 0.1527, 0.0719], ["Ag", "2i", 0.3916, 0.3713, 0.2129], ["Ba", "2i", 0.2359, 0.2369, 0.6477], ["Te", "2i", 0.1558, 0.7421, 0.6322], ["Te", "2i", 0.3696, 0.754, 0.089]], "relaxed_in": "r²SCAN+rVV10", "starting_structure": "a calculated one from the Alexandria database"}, "values": {"refractive_index_at_long_wavelengths": 2.88, "electronic_permittivity": 8.32, "refractive_index_at_589_nm": 3.5, "refractive_index_at_589_nm_by_polarisation": {"at 46° from b": 3.31, "at 44° from b": 3.51, "at 42° from a": 3.68}, "birefringence_at_long_wavelengths": 0.209, "birefringence_at_589_nm": 0.378, "abbe_number": null, "onset_of_direct_absorption_at_1_per_μm_eV": 1.84, "onset_above_band_gap_eV": 0.18, "onset_of_direct_absorption_at_10_per_μm_eV": 2.4, "direct_absorption_at_589_nm_per_μm": 3.2, "efficiency_of_an_ideal_solar_cell_0.5_μm_thick_by_direct_absorption_percent": 23.9}, "ground_state": {"method": "r²SCAN+rVV10", "program": "dft", "energy_above_hull_meV_per_atom": 44, "magnetic_order": "none"}, "notes_on_the_results": {"notes": ["Every transition is moved up by 0.35 eV, which makes the least direct gap 1.66 eV, as in HSE06. That is also its band gap.", "The transition across r²SCAN+rVV10's least direct gap, at Γ, is allowed: its Kane energy 2|p|²/m is 1.51 eV, as a mean over polarisations. Another strong transition lies only 0.15 eV higher, and isn't counted.", "Some polarisation reaches 1 per μm at 1.72 eV, and at 2.06 eV all of them do, a spread of 0.35 eV. The first polarisation lies at 9° from b and the last at 52° from a, 75° apart.", "Up to 9 eV, the mean ε₂, smoothed by 0.1 eV, has a peak of 11 at 3.8 eV.", "Light of 589 nm lies above the direct gap, so the index there is the real part of a complex one, which we haven't tested and which can change fast with the wavelength. The mean index rises by 0.4657 from 656 to 486 nm, for an Abbe number of 5.4, which doesn't count, since the crystal absorbs at or near those wavelengths.", "Sunlight (AM1.5G) offers 23.7 mA/cm² above the band gap of 1.66 eV, of which a film 500 nm thick on a mirror, with no reflection at its front, absorbs 19.2. With only the radiative loss of a perfect absorber with that gap, a film's efficiency would be 23.9%.", "Spin–orbit coupling, which is left out, narrows the least direct gap by 0.18 eV, and may move the onsets by as much. The absorption at 589 nm could then be much stronger.", "The remaining notes are on the crystal's structure and ground state.", "The crystal lies 44 meV per atom above another structure of this formula, one from the Materials Project in space group Pnma."]}, "run_times": {"this_property": ["HSE06 single point with band energies (10 atoms, 63 k-points, bands at 10 k-points): 29 s on 32 vCPUs (AMD EPYC).", "r²SCAN+rVV10 single point with independent-particle optics (10 atoms, 60 k-points, 30-point k-mesh for the optics, 144 bands, k·p interpolation between the k-points): 67 s on 4 vCPUs (AMD EPYC).", "r²SCAN+rVV10 single point with independent-particle optics (10 atoms, 60 k-points, 1 k-point for the optics, 27 empty bands): 40 s on 4 vCPUs (AMD EPYC).", "Together these used 23 vCPU-minutes."]}}